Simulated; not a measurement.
{"formula": "LaI2Cl", "space_group": "Cmcm", "property": "Bader charges", "method": {"name": "r²SCAN+rVV10, with Bader's analysis of the density", "program": "our DFT code", "known_error": "In our tests on over 100 crystals, our DFT code's and VASP's mean charges of an element differed by 0.01 e in the median, and by about 0.3 e at most, in perchlorates, where our DFT code's match a calculation with all the electrons."}, "notes": ["A Bader charge is not an oxidation state: in a salt it's usually smaller, and in an alloy it also counts how the atoms share the space.", "Our own script averages the atoms' charges, and gives any maximum of the density on a bond between two like atoms of a non-metal or metalloid to those atoms.", "The values leave out spin–orbit coupling.", "The remaining notes are on the crystal's structure and ground state.", "The gap of a halide in r²SCAN+rVV10 is typically 25 to 35% too narrow, by our tests.", "With spin–orbit coupling a gap in r²SCAN+rVV10 is usually too narrow, so it needn't be nearer the real one than the gap without."], "values": {"mean_charges_e": {"La": 1.95, "I": -0.62, "Cl": -0.72}, "mean_basin_volumes_Å3": {"La": 21.8, "I": 45.2, "Cl": 32.8}}, "structure": {"cell": {"a": 4.283, "b": 13.728, "c": 9.89}, "sites": [["La", "4c", 0, 0.2386, 0.25], ["I", "8f", 0, 0.1365, 0.5622], ["Cl", "4c", 0, 0.6066, 0.25]], "relaxed_in": "r²SCAN+rVV10", "starting_structure": "a calculated one from the Alexandria database"}, "ground_state": {"method": "r²SCAN+rVV10", "program": "our DFT code", "energy_above_hull_meV_per_atom": 29, "magnetic_order": "none"}, "run_times": {"this_property": ["Our DFT code, r²SCAN+rVV10 single point with Bader charges (8 atoms, 144 k-points): 32 s on 4 vCPUs (Intel Xeon)."]}}